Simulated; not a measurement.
{"subject": "Diffusion of one Al adatom at a close-packed step of Ag(100)", "series": ["Adatoms at a close-packed step of Ag(100), in which the adatom changes", "Al adatoms at a close-packed step of metals' fcc (100) faces, in which the substrate's metal changes"], "substrate": "The cell has Ag₈₀ and one adatom, in 11.53 × 13.21 Å at 84°, and is 24.0 Å high. It was cut from the fcc crystal (a = 4.077 Å in r²SCAN+rVV10), with close-packed rows along x, and its lowest 40 atoms are held. The slab is the vicinal (9 1 1) face, whose straight steps have no kinks and lie only four or five rows apart. The clean slab was relaxed in each semilocal method, also from one random shake, which found nothing lower by over 0.02 eV. No other reconstruction was tried, whatever the real face does.", "method": {"r²SCAN+rVV10": "Plane-wave PAW in the DFT code, with a cutoff of 450 eV (the middle of a smooth one), 3 × 3 k-points centred on Γ, Gaussian smearing of 0.15 eV extrapolated to zero, and a dipole correction. Sites and saddles were run without spin, unless a test of each found a lower magnetic state. Each site and saddle is converged to 0.03 eV/Å on DFT's own forces, and each saddle's DFT curvature along its path is negative or nearly zero, unless a doubt says otherwise. Forces had an SCF tolerance of 1e-6 eV an atom, which is looser than the default. Each energy had the default, and the program's search for lower electronic states.", "PBEsol": "Converged in the same way at its own lattice constant (-0.6%), with a cutoff of 420 eV. Its points began at r²SCAN+rVV10's, and it had no search of its own for other sites or paths.", "RPBE": "Converged in the same way at its own lattice constant (+3.3%), with a cutoff of 420 eV. Its points began at r²SCAN+rVV10's, and it had no search of its own for other sites or paths.", "search": "The learned potential PET-MAD-S v1.6.0, corrected to this case's 25 r²SCAN+rVV10 points, proposed the structures. From 19 unlike places it found 4 sites and traced 6 paths between sites, and 1 exchange with one surface atom, of which DFT followed the lowest if it came within about 0.6 eV of the hops. Every energy here is DFT's, but which sites a saddle joins, and the stability of each point in other directions, rest on that corrected potential.", "left_out": "The energies have no zero-point or thermal part, and no spin–orbit coupling. The cell is neutral, and the surface has no defects but those named."}, "known_errors": ["Against 5 measured barriers along steps, r²SCAN+rVV10's median error is 35% (0.27 eV), and against 10 measured Ehrlich–Schwoebel barriers it is 0.15 eV (120% of their mean size), with 0.68 eV the worst. PBEsol's are 39% and 136%, and RPBE's 30% and 98%. Always guessing the median measured value would err by 18% and 0.05 eV (44%), so both miss our marks. It was noticed afterwards that one measured descent probably counts from a trap at the step's brink. Counted so, r²SCAN+rVV10's median error falls to 0.10 eV (85%), which still misses. Real steps have kinks, at which descent can be easier. On flat faces, mostly of metals, r²SCAN+rVV10's barriers have a median error of 26% against 87 measurements, which misses our mark of 20%.", "Against 26 measured adsorption energies of metal atoms, nearly all on metals, r²SCAN+rVV10's median error is 26% (0.53 eV; always guessing the measured median gives 15%), and it binds too strongly in 21. That misses our mark of 10%.", "A harder search from other starts, begun on another potential, was made for 7 random cases of this sort (1 slower one had not ended, and may do worse). It changed none of 27 barriers by over 0.03 eV, and 1 more had a value in only one of the searches. Rearranged structures are only met by chance, and it met one over 0.1 eV below the usual search's lowest in none of those cases.", "In 4 random cases at steps, one more layer with a finer k-mesh and more vacuum changed barriers by a mean of 0.02 eV (4% of their mean size) and at most 0.05 eV, and adsorption energies by a mean of 0.01 eV (1% or less of their mean size) and at most 0.01 eV. It changed one case's Ehrlich–Schwoebel barriers by more, from +0.09 to -0.06 eV by a hop, and from -0.07 to -0.16 by exchange. Wider terraces weren't tried. "], "meanings": "An adsorption energy is from the clean slab and the free atom, and is negative where the atom binds. The terrace's hop runs along the step, between the first and second rows behind the edge's own. A barrier for descending counts from the lowest site at the brink, or from the terrace's if the brink has none. An Ehrlich–Schwoebel barrier is the descent's saddle less that of the terrace's hop. In an exchange the adatom takes the place of an atom of the edge, and pushes it out to the step's foot. Exchange on the terrace and along the foot isn't covered, though on some (100) faces it is the terrace's easier move.", "energies_eV": {"barrier for hopping on the terrace": {"r²SCAN+rVV10": 0.631, "PBEsol": 0.667, "RPBE": 0.564}, "barrier for hopping along the step's foot": {"r²SCAN+rVV10": 0.419, "PBEsol": 0.449, "RPBE": 0.385}, "barrier for descending by a hop": {"r²SCAN+rVV10": 0.804, "PBEsol": 0.847, "RPBE": 0.703}, "Ehrlich–Schwoebel barrier, by a hop": {"r²SCAN+rVV10": 0.256, "PBEsol": 0.257, "RPBE": 0.206}, "barrier for descending by exchange": {"r²SCAN+rVV10": 0.263, "PBEsol": 0.274, "RPBE": 0.143}, "Ehrlich–Schwoebel barrier, by exchange": {"r²SCAN+rVV10": -0.284, "PBEsol": -0.317, "RPBE": -0.354}, "energy at the step's foot, from the terrace": {"r²SCAN+rVV10": -0.328, "PBEsol": -0.344, "RPBE": -0.255}, "adsorption energy at the step's foot": {"r²SCAN+rVV10": -3.589, "PBEsol": -3.816, "RPBE": -2.852}}, "agreement_between_methods": ["The barrier for hopping along the step's foot spans 0.064 eV among these 3 methods, or 15% of their mean size.", "The adsorption energy at the step's foot spans 0.964 eV among these 3 methods, or 28% of their mean size.", "Of descent by a hop and descent by exchange, descent by exchange is lower in r²SCAN+rVV10, PBEsol and RPBE.", "They agree on the sign of each energy that more than one of them gives."], "rates_per_second": {"about": "At 25, 100, 250 and 400 °C, for crossing one copy of that saddle from the site that its barrier counts from, by transition-state theory with no tunnelling or recrossing. Every method takes r²SCAN+rVV10's prefactors, which treat the adatom alone, on a held slab, as a quantum harmonic oscillator. The prefactors haven't been checked against measurements, and an error of 0.1 eV in a barrier changes a rate 49-fold at 25 °C and 5.6-fold at 400 °C.", "hopping on the terrace": {"prefactor": "6.9e12, 6.8e12, 6.7e12, 6.6e12 (from vibrations of 5.8, 6.0 and 6.0 THz at the site, and 4.8 and 6.7 THz across the saddle)", "r²SCAN+rVV10": "1.5e2, 2.0e4, 5.6e6, 1.3e8", "PBEsol": "3.6e1, 6.6e3, 2.5e6, 6.7e7", "RPBE": "2.0e3, 1.6e5, 2.5e7, 4.0e8", "fastest_over_slowest": "55, 25, 9.8, 5.9"}, "hopping along the step's foot": {"prefactor": "5.9e12, 5.9e12, 5.8e12, 5.8e12 (from vibrations of 5.3, 5.7 and 6.3 THz at the site, and 4.8 and 6.8 THz across the saddle)", "r²SCAN+rVV10": "4.9e5, 1.3e7, 5.3e8, 4.2e9", "PBEsol": "1.5e5, 5.1e6, 2.7e8, 2.5e9", "RPBE": "1.8e6, 3.7e7, 1.1e9, 7.6e9", "fastest_over_slowest": "12, 7.3, 4.1, 3"}, "descending by a hop": {"prefactor": "7.1e12, 6.9e12, 6.9e12, 6.8e12 (from vibrations of 5.8, 5.8 and 5.9 THz at the site, and 4.5 and 6.7 THz across the saddle)", "r²SCAN+rVV10": "1.8e-1, 9.6e1, 1.2e5, 6.5e6", "PBEsol": "3.4e-2, 2.5e1, 4.7e4, 3.1e6", "RPBE": "9.2e0, 2.2e3, 1.2e6, 3.7e7", "fastest_over_slowest": "2.7e2, 88, 24, 12"}, "descending by exchange": {"prefactor": "6.9e12, 6.8e12, 6.7e12, 6.6e12 (assumed to be that for hopping on the terrace, so these rates may be tenfold off or more)", "note": "The barrier is under 3 kT from 400 °C in RPBE. The motion is then no longer by separate hops, and the rate is only a scale.", "r²SCAN+rVV10": "2.5e8, 1.9e9, 2.0e10, 7.1e10", "PBEsol": "1.6e8, 1.3e9, 1.5e10, 5.9e10", "RPBE": "2.6e10, 7.9e10, 2.8e11, 5.6e11", "fastest_over_slowest": "1.6e2, 59, 18, 9.6"}}, "sites_and_saddles_in_r²SCAN+rVV10": {"terrace site": {"nearest_neighbours_A": "1 Ag at 2.55, 1 Ag at 2.56, 2 Ag at 2.57", "distance_beyond_the_edge's_row_A": -4.29, "height_over_the_edge's_row_A": 1.55, "most_displaced_atom_of_the_slab": "Ag, by 0.11 Å", "adatom's_Bader_charge_e": 0.96, "adatom's_Hirshfeld_moment_muB": 0.0, "change_in_the_work_function_eV": 0.04, "atoms_around_the_adatom_A": "Al 0.00 0.00 0.00; Ag -1.51 -1.24 -1.65; Ag 1.52 -1.24 -1.65; Ag 1.51 1.70 -1.19; Ag -1.51 1.70 -1.20; Ag 0.00 0.57 -3.44"}, "saddle on the terrace": {"energy_over_the_terrace_site_eV": 0.631, "nearest_neighbours_A": "1 Ag at 2.49, 1 Ag at 2.50", "distance_beyond_the_edge's_row_A": -4.29, "height_over_the_edge's_row_A": 2.01, "most_displaced_atom_of_the_slab": "Ag, by 0.10 Å", "adatom's_Bader_charge_e": 0.74, "adatom's_Hirshfeld_moment_muB": 0.0, "change_in_the_work_function_eV": -0.02, "adatom's_rough_share_of_the_motion_along_the_path": 0.95, "atoms_around_the_adatom_A": "Al 0.00 0.00 0.00; Ag 0.00 -1.18 -2.19; Ag 0.01 1.82 -1.72; Ag -2.85 -1.09 -2.10; Ag 2.86 -1.10 -2.11; Ag -2.85 1.73 -1.67; Ag 2.86 1.72 -1.67"}, "site at the brink": {"energy_over_the_terrace_site_eV": 0.083, "nearest_neighbours_A": "1 Ag at 2.56, 2 Ag at 2.57, 1 Ag at 2.58", "distance_beyond_the_edge's_row_A": -1.41, "height_over_the_edge's_row_A": 1.54, "most_displaced_atom_of_the_slab": "Ag, by 0.11 Å", "adatom's_Bader_charge_e": 0.94, "adatom's_Hirshfeld_moment_muB": 0.0, "change_in_the_work_function_eV": 0.07, "atoms_around_the_adatom_A": "Al 0.00 0.00 0.00; Ag 1.50 -1.28 -1.64; Ag -1.51 -1.28 -1.64; Ag 1.48 1.70 -1.25; Ag -1.49 1.70 -1.25; Ag 0.00 0.57 -3.45"}, "saddle of the descent by a hop": {"energy_over_the_terrace_site_eV": 0.887, "nearest_neighbours_A": "2 Ag at 2.51", "distance_beyond_the_edge's_row_A": 0.69, "height_over_the_edge's_row_A": 1.89, "most_displaced_atom_of_the_slab": "Ag, by 0.06 Å", "adatom's_Bader_charge_e": 0.76, "adatom's_Hirshfeld_moment_muB": 0.0, "change_in_the_work_function_eV": -0.04, "adatom's_rough_share_of_the_motion_along_the_path": 0.98, "atoms_around_the_adatom_A": "Al 0.00 0.00 0.00; Ag -1.50 -0.40 -1.97; Ag 1.50 -0.40 -1.97; Ag 0.00 1.45 -3.57; Ag -1.44 -3.21 -2.34; Ag 1.45 -3.21 -2.34"}, "saddle of the descent by exchange": {"energy_over_the_terrace_site_eV": 0.347, "nearest_neighbours_A": "1 Ag at 2.47, 1 Ag at 2.48, 1 Ag at 2.56, 1 Ag at 2.74, 1 Ag at 2.91", "distance_beyond_the_edge's_row_A": -1.03, "height_over_the_edge's_row_A": 0.9, "most_displaced_atom_of_the_slab": "Ag, by 1.22 Å, with its neighbours 1 Al at 2.48, 1 Ag at 2.70, 1 Ag at 2.77, 1 Ag at 2.92 Å", "adatom's_Bader_charge_e": 1.16, "adatom's_Hirshfeld_moment_muB": 0.0, "change_in_the_work_function_eV": 0.05, "adatom's_rough_share_of_the_motion_along_the_path": 0.55, "atoms_around_the_adatom_A": "Al 0.00 0.00 0.00; Ag -1.02 -1.97 -1.08; Ag -0.97 2.27 -0.23; Ag 2.10 1.30 -0.68; Ag 1.94 -1.62 -1.05; Ag 0.56 0.10 -2.86; Ag -2.25 0.08 -2.80; Ag 0.59 2.96 -2.41; Ag -3.65 1.22 -0.70"}, "site at the step's foot": {"energy_over_the_terrace_site_eV": -0.328, "nearest_neighbours_A": "2 Ag at 2.59, 2 Ag at 2.63, 1 Ag at 2.74", "distance_beyond_the_edge's_row_A": 2.86, "height_over_the_edge's_row_A": -0.37, "most_displaced_atom_of_the_slab": "Ag, by 0.15 Å", "adatom's_Bader_charge_e": 0.95, "adatom's_Hirshfeld_moment_muB": 0.0, "change_in_the_work_function_eV": 0.02, "atoms_around_the_adatom_A": "Al 0.00 0.00 0.00; Ag 1.54 -1.07 -1.78; Ag -1.55 -1.07 -1.78; Ag -1.47 1.79 -1.25; Ag 1.46 1.79 -1.26; Ag 0.00 -2.73 -0.07; Ag 0.00 0.65 -3.54; Ag 2.88 -2.88 -0.06; Ag -2.89 -2.88 -0.07"}, "saddle along the step's foot": {"energy_over_the_terrace_site_eV": 0.091, "nearest_neighbours_A": "1 Ag at 2.49, 1 Ag at 2.64, 2 Ag at 2.80", "distance_beyond_the_edge's_row_A": 2.55, "height_over_the_edge's_row_A": 0.1, "most_displaced_atom_of_the_slab": "Ag, by 0.27 Å", "adatom's_Bader_charge_e": 0.76, "adatom's_Hirshfeld_moment_muB": 0.0, "change_in_the_work_function_eV": 0.03, "adatom's_rough_share_of_the_motion_along_the_path": 0.94, "atoms_around_the_adatom_A": "Al 0.00 0.00 0.00; Ag 0.00 -0.73 -2.39; Ag 0.00 2.09 -1.62; Ag 1.41 -2.37 -0.45; Ag -1.41 -2.38 -0.45; Ag -2.89 -0.64 -2.12; Ag 2.89 -0.64 -2.12; Ag -2.87 2.17 -1.72; Ag 2.87 2.17 -1.72"}}, "clean_surface": {"work_function_eV": {"r²SCAN+rVV10": 4.22, "PBEsol": 4.33, "RPBE": 3.98}}, "free_atom": {"moment_muB": {"r²SCAN+rVV10": 1.0, "PBEsol": 1.0, "RPBE": 1.0}}, "run_times": ["r²SCAN+rVV10 relaxation of a bulk metal in the DFT code (1 atoms): 8 s on 8 vCPUs (AMD EPYC).", "r²SCAN+rVV10 relaxation of a clean slab (80 atoms): 482 s on 16 vCPUs (AMD EPYC).", "search for sites and paths on the learned potential PET-MAD-S v1.6.0 (81 atoms): 279 s on 8 vCPUs (AMD EPYC).", "r²SCAN+rVV10 single points that steer the search in the DFT code, 4 runs (81 atoms): 12 to 19 s each on one H100.", "search for sites and paths on the learned potential PET-MAD-S v1.6.0, corrected to the DFT points so far, 2 runs (81 atoms): 303 to 436 s each on 8 vCPUs (AMD EPYC, Intel Xeon).", "r²SCAN+rVV10 points that settle a minimum, and its search for lower states, in the DFT code, 3 runs (81 atoms): 35 to 47 s each on one H100.", "r²SCAN+rVV10 points that settle a saddle, and its search for lower states, in the DFT code, 4 runs (81 atoms): 39 to 52 s each on one H100.", "r²SCAN+rVV10 single point of a clean slab, with the search for lower states, in the DFT code (80 atoms): 451 s on 16 vCPUs (AMD EPYC).", "r²SCAN+rVV10 states of a free atom in the DFT code (1 atoms): 222 s on 8 vCPUs (AMD EPYC).", "r²SCAN+rVV10 single points for the adatom's vibrations in the DFT code, 6 runs (81 atoms): 24 to 36 s each on one H100.", "PBEsol relaxation of a bulk metal in the DFT code (1 atoms): 8 s on 8 vCPUs (AMD EPYC).", "PBEsol relaxation of a clean slab, 2 runs (80 atoms): 33 to 220 s each on 16 vCPUs (AMD EPYC).", "PBEsol single point of a clean slab, with the search for lower states, in the DFT code (80 atoms): 230 s on 16 vCPUs (AMD EPYC).", "PBEsol states of a free atom in the DFT code (1 atoms): 65 s on 8 vCPUs (AMD EPYC).", "PBEsol points that settle a minimum, and its search for lower states, in the DFT code, 3 runs (81 atoms): 35 to 41 s each on one H100.", "PBEsol points that settle a saddle, and its search for lower states, in the DFT code, 4 runs (81 atoms): 29 to 44 s each on one H100.", "RPBE relaxation of a bulk metal in the DFT code (1 atoms): 8 s on 8 vCPUs (AMD EPYC).", "RPBE relaxation of a clean slab, 2 runs (80 atoms): 33 to 305 s each on 16 vCPUs (AMD EPYC).", "RPBE single point of a clean slab, with the search for lower states, in the DFT code (80 atoms): 247 s on 16 vCPUs (AMD EPYC).", "RPBE states of a free atom in the DFT code (1 atoms): 41 s on 8 vCPUs (AMD EPYC).", "RPBE points that settle a minimum, and its search for lower states, in the DFT code, 3 runs (81 atoms): 43 to 49 s each on one H100.", "RPBE points that settle a saddle, and its search for lower states, in the DFT code, 4 runs (81 atoms): 28 to 35 s each on one H100."]}